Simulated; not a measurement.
{"formula": "BaCu2(PO4)2", "space_group": "P-1", "property": "magnetic ground state among collinear orders", "method": {"name": "r²SCAN", "program": "dft", "known_error": "On insulators without a U in our tests, it told rightly whether a magnet has a net moment or is an antiferromagnet in 124 of 135, missed measured ordered moments by 0.4 μB on average, and gave an order to 9 of 22 that really have none. Its competing phases and elements may have used one too. Put on one zero, their energies agreed within 0.13 meV per atom in nine of ten, but about one magnetic run in fifty ended in another state."}, "notes": ["The moments are spins alone, and a site's is that within a sphere whose radius is about 0.4 of its atom's shortest bond.", "A label such as Cu1 counts that element's sites, in the structure's order."], "caution": "Some of these results are doubtful; see the notes after them.", "structure": {"cell": {"a": 9.228, "b": 9.326, "c": 10.51, "alpha": 107.01, "beta": 101.34, "gamma": 115.26}, "sites": [["Ba", "2i", 0.2269, 0.2547, 0.0271], ["Ba", "2i", 0.2595, 0.2578, 0.5024], ["Cu", "2i", 0.0137, 0.6611, 0.3051], ["Cu", "2i", 0.1434, 0.7984, 0.8128], ["Cu", "2i", 0.4204, 0.7473, 0.209], ["Cu", "2i", 0.4689, 0.8122, 0.6973], ["P", "2i", 0.21, 0.924, 0.1422], ["P", "2i", 0.2115, 0.9282, 0.6301], ["P", "2i", 0.2903, 0.555, 0.3652], ["P", "2i", 0.3016, 0.5801, 0.8734], ["O", "2i", 0.0681, 0.7918, 0.1678], ["O", "2i", 0.0606, 0.8456, 0.4885], ["O", "2i", 0.1317, 0.9146, 0.9931], ["O", "2i", 0.1459, 0.3643, 0.3014], ["O", "2i", 0.1415, 0.603, 0.84], ["O", "2i", 0.159, 0.9909, 0.7572], ["O", "2i", 0.2258, 0.392, 0.7576], ["O", "2i", 0.2334, 0.6849, 0.3552], ["O", "2i", 0.2451, 0.7867, 0.6593], ["O", "2i", 0.2878, 0.1171, 0.2514], ["O", "2i", 0.3427, 0.5722, 0.0197], ["O", "2i", 0.3775, 0.914, 0.1603], ["O", "2i", 0.3691, 0.0722, 0.6251], ["O", "2i", 0.4143, 0.572, 0.2802], ["O", "2i", 0.3992, 0.6078, 0.522], ["O", "2i", 0.459, 0.7178, 0.8652]], "relaxed_in": "r²SCAN", "starting_structure": "a calculated one from the Materials Project"}, "values": {"magnetic_order": "ferrimagnetic", "kind_of_order_is_decided_in_this_method": true, "net_moment_μB_per_formula_unit": 0.0, "site_moments_μB": {"Cu1": 0.68, "Cu2": -0.67, "Cu3": -0.69, "Cu4": 0.67, "O2": 0.03, "O3": -0.04, "O6": -0.06, "O7": 0.06, "O8": 0.04, "O10": 0.06, "O11": -0.05, "O13": -0.04, "O14": -0.06, "O15": 0.05}, "list_of_orders": [{"order": "spins opposed in all of the Cu2–Cu4 pairs at 3.40 Å, all of the Cu1–Cu3 pairs at 3.89 Å, none of the Cu1–Cu4 pairs at 4.64 Å and none of the Cu1–Cu3 pairs at 5.79 Å", "energy_meV_per_magnetic_atom": -12.9}, {"order": "the ground state's order (spins opposed in all of the Cu2–Cu4 pairs at 3.40 Å, all of the Cu1–Cu3 pairs at 3.89 Å, none of the Cu1–Cu4 pairs at 4.64 Å and all of the Cu1–Cu3 pairs at 5.79 Å)", "energy_meV_per_magnetic_atom": -12.8}, {"order": "spins opposed in all of the Cu2–Cu4 pairs at 3.40 Å, all of the Cu1–Cu3 pairs at 3.89 Å, all of the Cu1–Cu4 pairs at 4.64 Å and none of the Cu1–Cu3 pairs at 5.79 Å", "energy_meV_per_magnetic_atom": -12.4}, {"order": "parallel spins", "energy_meV_per_magnetic_atom": 0}]}, "ground_state": {"method": "r²SCAN", "program": "dft", "energy_above_hull_meV_per_atom": 18}, "notes_on_the_results": {"notes": ["By their coarse meshes of k-points, the list's energies can be several meV off.", "Its opposed Cu moments are equal, as in an antiferromagnet, and it counts as ferrimagnetic only because no symmetry relates their sites. Spins are opposed in all of the Cu2–Cu4 pairs at 3.42 Å and in all of the Cu3–Cu4 pairs at 3.54 Å.", "No state is clearly lower than this one, of those found from 50 collinear starts. The list's distances and energies, per Cu, are from rougher runs with fewer k-points, on the structure relaxed from parallel spins. With the two compared states relaxed and with the full k-points, this state lies 14.6 meV per Cu below parallel spins. The list leaves out further states, from −12.4 up.", "Without a U, the gap in r²SCAN of a compound with moments on an open d shell can be several times too narrow."]}}